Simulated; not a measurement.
{"formula": "Cu2SiSeS2", "space_group": "Imm2", "property": "second-order optical susceptibility", "method": {"name": "r²SCAN perturbation theory to third order, for the electrons at low frequency with the ions held", "program": "The DFT code, with our own scripts for the figures over directions", "known_error": "The error of these figures isn't known, since our tests against measurement counted no such run."}, "notes": ["The response has local fields but no excitons, and keeps r²SCAN's own gap, which is about 0.6 eV on its k-mesh, though a mesh can miss the band edges.", "Copper's filled 3d levels lie too high in r²SCAN, which often makes the gap far too narrow, so the electrons' response may be several times too large.", "The remaining notes are on the crystal's structure and ground state.", "r²SCAN puts Cu's and Ag's filled d levels too high, so such a compound's gap is typically 0.6 to 1.1 eV too narrow, and can close."], "caution": "Some of these results are doubtful; see the notes after them.", "structure": {"cell": {"a": 3.745, "b": 11.056, "c": 5.371}, "sites": [["Cu", "4d", 0, 0.3252, 0], ["Si", "2a", 0, 0, 0.0602], ["Se", "2b", 0, 0.5, 0.2856], ["S", "4d", 0, 0.1631, 0.2632]], "relaxed_in": "r²SCAN", "starting_structure": "a calculated one, made by putting other elements into a structure from the Materials Project or the Crystallography Open Database and relaxing it with the learned potential PET-OMat"}, "values": {"powder_d_pm_per_V": null, "largest_d_with_pump_and_harmonic_polarised_alike_pm_per_V": null}, "ground_state": {"method": "r²SCAN", "program": "dft", "energy_above_hull_meV_per_atom": 5, "magnetic_order": "none"}, "notes_on_the_results": {"notes": ["This run failed a check, so its figures are only in these notes, as calculated, and aren't given as values. In r²SCAN the least direct gap is only 0.57 eV, which is too small for us to rely on a response of third order.", "d = χ⁽²⁾/2 in pm/V, with x, y and z along a, b and c: d₃₁ = +169, d₃₂ = +85.4, d₃₃ = +45.3, and symmetry gives the rest.", "Kurtz and Perry's root mean square over orientations, as for a powder, is 137 pm/V. With the pump and its harmonic polarised alike, d reaches 205 pm/V, at θ = 53° from z and φ = 0° from x.", "The electrons' refractive index at low frequency is 3.012 for light polarised along a, 2.886 along b and 2.942 along c. Miller's ratio, the powder's d over the cube of the mean susceptibility of 7.68, is 0.301 pm/V. The run bounds its own numerical error at 0.46 pm/V in an entry of d."]}, "run_times": {"this_property": ["r²SCAN DFPT Raman tensors and χ⁽²⁾ with their ground state (6 atoms, 72 k-points, 576-point k-mesh for the density and further k-points of its own for the field's response): 6.2 min on 16 vCPUs (AMD EPYC)."]}}